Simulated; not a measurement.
{"formula": "Sb2Te3", "space_group": "R-3m", "property": "the gap and the moments in a hybrid functional", "method": {"name": "a hybrid functional, starting from the crystal as relaxed in r²SCAN+rVV10", "program": "dft", "settings": {"hybrid": "r2SCANh"}, "run_in": "r²SCANh", "as_run": ["The DFT code calculated the crystal as relaxed in r²SCAN+rVV10, with no atom moved, in r²SCANh, which has 10% exact exchange at every range, with the rest of exchange and correlation from r²SCAN."], "in_general": "Bands and any moments are made self-consistent in the hybrid from the ground state's magnetic order, with atoms held and without spin–orbit coupling. The less a crystal screens, the more exact exchange it needs. In our tests against 125 nonmagnetic solids' measured gaps, HSE06 was mostly nearer where PBE0 gave under 5 eV, which averaged 0.5 too wide. PBE0 was nearer above. Beyond 6.5 eV both fell short. The DFT code gives the levels and the moments, and our own scripts find the band edges among them.", "caveats": ["Spin–orbit coupling, which is left out, may narrow or close this gap. In our tests on 257 tellurides, pooled over methods from PBE and r²SCAN to hybrids and G₀W₀, it took 0.2 eV off the gap in the median, and up to 0.6."]}, "notes": ["The DFT code calculated the crystal as relaxed in r²SCAN+rVV10, with no atom moved, in r²SCANh, which has 10% exact exchange at every range, with the rest of exchange and correlation from r²SCAN."], "values": {"band_gap_by_r²SCANh_in_eV": 0.57}, "structure": {"cell": {"a": 4.284, "c": 31}, "sites": [["Sb", "6c", 0, 0, 0.3971], ["Te", "3a", 0, 0, 0], ["Te", "6c", 0, 0, 0.2148]], "relaxed_in": "r²SCAN+rVV10", "starting_structure": "a measured one from the Crystallography Open Database"}, "notes_on_the_results": {"notes": ["Band gap (r²SCANh): 0.57 eV, direct, at Γ. Spin–orbit coupling, which is left out, may narrow or close this gap. In our tests on 257 tellurides, pooled over methods from PBE and r²SCAN to hybrids and G₀W₀, it took 0.2 eV off the gap in the median, and up to 0.6. r²SCAN+rVV10's own gap is 0.29 eV, and direct."]}, "run_times": {"this_calculation": ["r²SCANh single point (5 atoms, 100 k-points): 81 s on 16 vCPUs (Intel Xeon).", "r²SCANh single point with band energies, 2 runs (5 atoms, 100 k-points): 36 s (bands at 3 k-points) and 82 s (bands at 8 k-points) on 16 vCPUs (Intel Xeon).", "Together these used 53 vCPU-minutes."]}}